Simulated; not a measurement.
{"formula": "BaTe3", "space_group": "P-42_1m", "property": "point defect", "of": {"defect": "Te vacancy", "site": ["Te", "4e", 0.2001, 0.7001, 0.4961]}, "method": {"name": "DD-RSH-CAM supercell at one k-point, with the atoms held where r²SCAN+rVV10 left them after a search in PBEsol, and corrected for its size", "program": "VASP 6.6.1, with our DFT code for the band gap and the permittivities, and pydefect 0.10.1 for the correction", "known_error": "Seven anion vacancies' levels were 0.2 eV from measured ones on average."}, "notes": ["Charges from +2 to −2 were calculated, in a supercell of 48 atoms whose images lie 11.3 Å apart. There, at one mean-value k-point, away from Γ, VASP relaxed 17 defect structures with PBEsol, and then, with r²SCAN+rVV10, the best at each charge that the defect held. A relaxation stops, often at its first step in the second functional, once it is predicted to gain under 4 meV more in the first or 8 meV in the second, and that gain is counted. One that runs out of steps may have up to 50 meV left. The size correction (after Kumagai and Oba) uses a static permittivity of 20 to 25 by axis. Of two sites it is on the one that is lowest at a charge of 0, by 0.58 eV in PBEsol. Its other charges were started only there, and on another site its levels may differ.", "VASP then ran DD-RSH-CAM on four of the defect's structures and on the perfect cell, with the atoms held. Those are the states that were stable in r²SCAN or might become so, and the hybrid hasn't tested any other charge. The valence-band top is the perfect cell's highest level, moved by r²SCAN's step from its k-point to the true top, and the gap of 1.5 eV is DD-RSH-CAM's by our DFT code. These values leave out spin–orbit coupling, which narrows the ground state's gap by 0.10 eV. DD-RSH-CAM's share of exact exchange falls from 100% at short range to 9% at long range, which is the inverse of the crystal's electronic permittivity, and is half way between at 0.4 Å.", "Only the nearest neighbours are listed, so longer bonds may be left out.", "The remaining notes are on the crystal's structure and ground state.", "Without spin–orbit coupling, a narrow gap in r²SCAN+rVV10 of a compound of Sb, Te, Hg or Tl can be too wide as well as too narrow."], "caution": "Some of these results are doubtful; see the notes after them.", "values": {"host_band_gap_eV": 1.47, "stable_charges": null, "transition_levels": [{"charges": "+2/0", "above_valence_band_eV": null, "below_conduction_band_eV": null}, {"charges": "0/-2", "above_valence_band_eV": null, "below_conduction_band_eV": null}]}, "structure": {"cell": {"a": 7.967, "c": 4.415}, "sites": [["Ba", "2a", 0, 0, 0], ["Te", "2c", 0, 0.5, 0.1175], ["Te", "4e", 0.2001, 0.7001, 0.4961]], "relaxed_in": "r²SCAN+rVV10", "starting_structure": "a calculated one from the Materials Project"}, "ground_state": {"method": "r²SCAN+rVV10", "program": "our DFT code", "energy_above_hull_meV_per_atom": 0, "magnetic_order": "none"}, "notes_on_the_results": {"notes": ["As the Fermi level rises through the gap, the defect's charge seems to go from +2 to 0, then −2. (+2/0) isn't settled: at a charge of +1, its electron might trap itself in so polar a crystal, and no distortion that would trap it was calculated. Whatever that state's energy, the charges +2 and 0 cross 0.32 eV above the valence-band top and 1.15 eV below the conduction-band bottom. The charge of 0 may not be stable at all, since the state at a charge of +1 may lie lower. (0/−2) isn't settled, and came out 1.35 eV above the valence-band top and 0.12 eV below the conduction-band bottom. It takes more than one electron at once (negative U), and there the charge −1 lies 0.22 eV higher.", "Counting from the valence-band top, the study from r²SCAN+rVV10's energies, in HSE06's gap of 1.5 eV, has (+2/0) unsettled at 0.34 eV; (0/−2) at 1.27 eV. That puts (0/−2) 0.23 eV below HSE06's conduction-band bottom.", "At a charge of 0, its nearest Te (at first 2.81 Å away) moves about 0.3 Å inwards. At a charge of −2, one Te atom nearby moves 1.4 Å, to lie between two empty sites, and then has 1 Te at 2.83 Å and 2 Ba at 3.42 Å. At a charge of +2, its nearest Te (at first 2.81 Å away) moves about 0.45 Å outwards.", "That near the conduction-band bottom, and at so high a charge, (0/−2) may not lie in the gap at all, given the error of the correction for the cell's size.", "The study in r²SCAN has these doubts, which the hybrid hasn't tested. A separate search, for the crystal's doping limits, found this defect lower, with a formation energy at the valence-band top of 2.93 eV at a charge of −2, though perhaps on another site. So a stable charge or a level may be missing or wrong here."]}, "run_times": {"this_property": ["Our DFT code, r²SCAN DFPT permittivity and Born charges with their ground state (8 atoms, 80 k-points, further k-points of its own for the field's response): 21 s on 16 vCPUs (AMD EPYC).", "Our DFT code, RPA@r²SCAN dielectric matrix at one q-point with its ground state (8 atoms, 2 k-points, 1,169 empty bands, 150 eV screening cutoff): 23 s on 16 vCPUs (AMD EPYC).", "Our DFT code, DD-RSH-CAM single point (8 atoms, 54 k-points): 55 s on 16 vCPUs (AMD EPYC).", "Our DFT code, DD-RSH-CAM's screened stand-in single point with band energies (8 atoms, 54 k-points, bands at 6 k-points): 2.3 min on 16 vCPUs (AMD EPYC).", "Our DFT code, r²SCAN single point, 2 runs (8 atoms): 7 s (45 k-points) and 15 s (160 k-points) on 4 vCPUs (AMD EPYC).", "Our DFT code, r²SCAN single point with band energies, 5 runs (8 atoms): from 9 s (45 k-points, bands at 13 k-points) to 17 s (45 k-points, bands at 41 k-points) on 4 vCPUs, summing to 69 s.", "Our DFT code, HSE06 single point with band energies (8 atoms, 54 k-points, bands at 6 k-points): 2.2 min on 16 vCPUs (AMD EPYC).", "Our DFT code, r²SCAN DFPT Γ-point phonons, permittivity and Born charges with their ground state (8 atoms, 80 k-points, further k-points of its own for the field's response): 3.0 min on 4 vCPUs (Intel Xeon 6975P-C).", "pydefect, finite-size charge corrections, 18 runs: 2 to 3 s each on 4 vCPUs, summing to 39 s.", "Its runs, timed or not, include those on the perfect crystal, and the semilocal search for the defect's structures."]}}